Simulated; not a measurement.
{"formula": "SrPtAs2", "space_group": "P2/m", "property": "plasma frequency and Fermi velocity", "method": {"name": "r²SCAN", "program": "The DFT code and BoltzTraP2 26.3.1", "known_error": "In our tests on 28 metals, its plasma frequencies missed the measured ones by 13% in the median and were mostly too high, most of all in the magnets Fe and FeSn, at 1.7 and 2.6 times the measured."}, "notes": ["BoltzTraP2 interpolated the bands from 4400 irreducible k-points. The sums over the Fermi surface are at 300 K, without spin–orbit coupling. The plasma frequency is Drude's, unscreened. All electrons are taken to have one mean free path λ, which isn't calculated. Correlations that make electrons heavier are left out."], "values": {"plasma_frequency_eV": 2.4, "rms_fermi_velocity_1e5_m_per_s": 7.09, "resistivity_times_mean_free_path_1e-16_ohm_m2": 63.1, "lowest_plasma_frequency_eV": 1.65, "highest_plasma_frequency_eV": 2.83, "resistivity_times_mean_free_path_along_best_axis_1e-16_ohm_m2": 46.9, "resistivity_times_mean_free_path_along_worst_axis_1e-16_ohm_m2": 108}, "structure": {"cell": {"a": 4.805, "b": 4.03, "c": 4.965, "beta": 100.33}, "sites": [["Sr", "1a", 0, 0, 0], ["Pt", "1g", 0.5, 0, 0.5], ["As", "2n", 0.2501, 0.5, 0.6357]], "relaxed_in": "r²SCAN", "starting_structure": "a calculated one from the Alexandria database"}, "ground_state": {"method": "r²SCAN", "program": "dft", "energy_above_hull_meV_per_atom": 46, "magnetic_order": "none"}, "notes_on_the_results": {"notes": ["The plasma frequency is 2.83 eV at 5° from the normal to the bc plane, 2.55 along b and 1.65 at 5° from c, with a root mean square of 2.40. On their own k-mesh, these sums have 0.10 states per eV and atom at the Fermi level.", "The resistivity times λ is 46.9 × 10⁻¹⁶ Ω m² at 2° from the normal to the bc plane, 58.9 along b and 108 at 2° from c, with a harmonic mean of 63.1."]}, "run_times": {"this_property": ["r²SCAN single point with band energies, 4 runs (4 atoms, 480 k-points): from 15 s to 27 s (both of those: bands at 320 k-points) on 4 vCPUs, summing to 85 s.", "r²SCAN single point with band energies, 4 runs (4 atoms, 480 k-points): from 6 s (bands at 598 k-points) to 16 s (bands at 2,200 k-points) on 16 vCPUs (AMD EPYC), summing to 43 s.", "BoltzTraP2, band interpolation and Boltzmann transport, 3 runs (4 atoms, 2 bands): from 4 s (598 irreducible k-points) to 11 s (1,603 irreducible k-points) on 4 vCPUs (AMD EPYC), summing to 20 s.", "BoltzTraP2, band interpolation and Boltzmann transport (4 atoms, 2 bands, 4,400 irreducible k-points): 45 s on 32 vCPUs (Intel Xeon).", "Together these used 42 vCPU-minutes."]}}